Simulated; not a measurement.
{"formula": "La4Fe", "space_group": "Fdd2", "property": "plasma frequency and Fermi velocity", "method": {"name": "r²SCAN", "program": "The DFT code and BoltzTraP2 26.3.1", "known_error": "In our tests on 28 metals, its plasma frequencies missed the measured ones by 13% in the median and were mostly too high, most of all in the magnets Fe and FeSn, at 1.7 and 2.6 times the measured."}, "notes": ["BoltzTraP2 interpolated the bands from 729 irreducible k-points. The sums over the Fermi surface are at 300 K, without spin–orbit coupling. The plasma frequency is Drude's, unscreened. All electrons are taken to have one mean free path λ, which isn't calculated. Correlations that make electrons heavier are left out.", "These are the figures of the magnetic order that is given, and can change much with that order.", "The remaining notes are on the crystal's structure and ground state.", "r²SCAN puts the magnetic metals Cr, Fe and Co too low in energy beside many of their compounds, so one that has been made can seem unstable, most of all where that element is among its competing phases."], "caution": "The crystal's structure or ground state is in some doubt; see the notes after the results.", "values": {"plasma_frequency_eV": 1.73, "rms_fermi_velocity_1e5_m_per_s": 2.21, "resistivity_times_mean_free_path_1e-16_ohm_m2": 39.0, "lowest_plasma_frequency_eV": 1.66, "highest_plasma_frequency_eV": 1.82, "resistivity_times_mean_free_path_along_best_axis_1e-16_ohm_m2": 35.6, "resistivity_times_mean_free_path_along_worst_axis_1e-16_ohm_m2": 42.4, "spin_polarisation_of_current_percent": 28}, "structure": {"cell": {"a": 13.012, "b": 13.633, "c": 7.788}, "sites": [["La", "16b", 0.103, 0.0784, 0], ["La", "16b", 0.1143, 0.0771, 0.5151], ["Fe", "8a", 0, 0, 0.6948]], "relaxed_in": "r²SCAN", "starting_structure": "a calculated one from the Alexandria database"}, "ground_state": {"method": "r²SCAN", "program": "dft", "energy_above_hull_meV_per_atom": 147, "magnetic_order": "ferromagnetic"}, "notes_on_the_results": {"notes": ["The plasma frequency is 1.82 eV along a, 1.70 along b and 1.66 along c, with a root mean square of 1.73.", "The resistivity times λ is 35.6 × 10⁻¹⁶ Ω m² along a, 39.7 along c and 42.4 along b, with a harmonic mean of 39.0.", "The mean plasma frequency is 1.38 eV for the majority spin and 1.04 eV for the minority spin, which add in squares. In these sums the two spins have 0.53 and 0.28 states per eV and atom, with root-mean-square velocities of 2.19 and 2.25 × 10⁵ m/s. With one relaxation time, the current's spin polarisation is 28%, in favour of the majority spin.", "The remaining notes are on the crystal's structure and ground state.", "DFT often gives a metal weak moments that the real one lacks, so this one's may not be real."]}, "run_times": {"this_property": ["r²SCAN single point with band energies, 11 runs (10 atoms, 256 k-points, spin-polarised): from 1.8 min (bands at 46 k-points) to 4.1 min (bands at 729 k-points) on 16 vCPUs (AMD EPYC), summing to 31 min.", "BoltzTraP2, band interpolation and Boltzmann transport, 4 runs (10 atoms): from 4 s (16 bands, 46 irreducible k-points) to 7 s (16 bands, 729 irreducible k-points) on 4 vCPUs (AMD EPYC), summing to 21 s.", "Together these used 8.3 vCPU-hours."]}}